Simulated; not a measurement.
{"formula": "K2AuP", "space_group": "Cmcm", "property": "point defect", "of": {"defect": "Tm on Au's site"}, "method": {"name": "r²SCAN+rVV10 supercell at one k-point, searched from several starting structures in PBEsol, corrected for its size, and set against HSE06's band edges, with the 4f electrons of Tm held in the core, as many as Tm³⁺ has", "program": "VASP 6.6.1, with our DFT code for the band edges and the permittivity, and pydefect 0.10.1 for the correction", "known_error": "This sort of defect wasn't checked systematically, but donors' levels deeper than 0.1 eV were 0.4 eV from measured ones on average, and anion vacancies' 0.6 eV; any level at which the 4f shell of Tm gains or loses an electron is missing, and so is any charge that needs one; formation energies were 0.5 eV off for Schottky and Frenkel pairs, nearly all in halides, and a like calculation of neutral oxygen vacancies was 0.8 eV off."}, "notes": ["Charges from +2 to −2 were calculated, in a supercell of 48 atoms whose images lie 9.7 Å apart. There, at one mean-value k-point, away from Γ, VASP relaxed 17 defect structures with PBEsol, and then, with r²SCAN+rVV10, the best at each charge that the defect held. A relaxation stops, often at its first step in the second functional, once it is predicted to gain under 4 meV more in the first or 8 meV in the second, and that gain is counted. One that runs out of steps may have up to 50 meV left. The size correction (after Kumagai and Oba) uses a static permittivity of 7.5 to 15.5 by axis.", "The remaining notes are on the crystal's structure and ground state.", "The gap in r²SCAN+rVV10 is typically 20 to 30% too narrow, by our tests."], "caution": "Some of these results are doubtful; see the notes after them.", "values": {"host_band_gap_eV": 1.49, "stable_charges": [2, 1, 0], "transition_levels": [{"charges": "+2/+1", "above_valence_band_eV": 0.14, "below_conduction_band_eV": 1.34}, {"charges": "+1/0", "above_valence_band_eV": 0.84, "below_conduction_band_eV": 0.65}], "formation_energy_with_fermi_level_at_valence_band_top_eV": {"+2": 1.72, "+1": 1.86, "0": 2.7, "-1": 4.52}, "formation_energy_with_fermi_level_in_mid_gap_eV": 2.61, "growth_for_these_energies": {"favours_the_defect": "most", "chemical_potentials_from_elements_at_0_K_eV": {"Tm": -2.04, "Au": -0.58}, "in_equilibrium_with": ["elemental K", "solid TmP from the Materials Project"]}, "unpaired_electrons_outside_4f_shells": {"+2": 0, "+1": 1, "0": 0}, "capture_of_a_carrier": {"charge_before": 0, "captures": "hole", "zero_phonon_line_eV": 0.84, "relaxation_energy_eV": 0.18, "mean_phonon_energy_meV": null, "huang_rhys_factor": null, "classical_barrier_to_nonradiative_capture_eV": null, "emission_peak_if_radiative_eV": 0.66, "emission_width_at_300_K_eV": 0.23}}, "structure": {"cell": {"a": 9.68, "b": 7.396, "c": 6.086}, "sites": [["K", "8g", 0.1716, 0.3541, 0.25], ["Au", "4a", 0, 0, 0], ["P", "4c", 0, 0.7485, 0.25]], "relaxed_in": "r²SCAN+rVV10", "starting_structure": "a measured one from the Crystallography Open Database"}, "ground_state": {"method": "r²SCAN+rVV10", "program": "our DFT code", "energy_above_hull_meV_per_atom": 0, "magnetic_order": "none"}, "notes_on_the_results": {"notes": ["Aligned by the mean electrostatic potential, HSE06's valence-band top lies 0.30 eV below r²SCAN+rVV10's, and its conduction-band bottom 0.08 eV above r²SCAN+rVV10's, whose gap is 1.11 eV with the supercell's settings. These values leave out spin–orbit coupling, which narrows the ground state's gap by 0.10 eV. Unless it is said below, a deep level stays put while those edges move, so its depth changes by that edge's shift.", "No negative state was found to be stable in the gap (though the crossing (0/−1) lies only 0.33 eV inside the conduction band).", "At a charge of +2, it has 2 P at 2.57 Å and 2 Au at 2.91 Å, where Au had 2 P at 2.40 Å and 2 Au at 3.04 Å, and lies 0.8 Å off the site. At a charge of +1, with one unpaired electron and 66% of the atoms' spin on one Tm, it has 2 P at 2.62 Å and 2 Au at 2.91 Å, where Au had 2 P at 2.40 Å and 2 Au at 3.04 Å. At a charge of 0, it has 2 P at 2.62 Å and 2 Au at 2.97 Å, where Au had 2 P at 2.40 Å and 2 Au at 3.04 Å.", "At a charge of 0 the defect can capture a hole from the valence-band top, which frees 0.84 eV. The atoms then move, by 1.8 amu^½ Å in mass-weighted distance, and give 0.18 eV to phonons, so the emission peaks at 0.66 eV. Of that relaxation, 0.11 eV is the correction for the cell's size, mostly for the ions' polarisation beyond it. The motion and its forces are only those within the cell. They relax too little within the cell for the phonons' energy to be told from noise, but by a classical estimate the band is 0.23 eV wide at half its height at 300 K. As it came, that energy is 22 meV, for a Huang–Rhys factor of 8.0, which is only for information. The two states' parabolas cross 0.61 eV up, which is the classical barrier to capture without light. Any error in HSE06's gap passes into these energies. This isn't the light of a transition within Tm's own d or f shells, which wasn't calculated. With so little relaxation the barrier can't be told from noise either. In our tests in GaN, this method's emission peaks were 0.15 to 0.9 eV too low.", "The 4f electrons of Tm are held in the core, so any band edge, level or trapping that they would bring is left out. That near the valence-band top, and at so high a charge, (+2/+1) may not lie in the gap at all, given the error of the correction for the cell's size.", "With the Fermi level at the valence-band top, the formation energy is 7.09 eV at a charge of −2. By these runs that charge is never stable, and in a larger cell the defect may not keep it.", "The level (+2/+1) lies inside r²SCAN's own valence band, and would leave the gap if it moved with that edge to HSE06's. Only the nearest neighbours are listed, so longer bonds may be left out."]}, "run_times": {"this_property": ["Our DFT code, r²SCAN single point, 2 runs (8 atoms): 8 s (48 k-points) and 9 s (180 k-points) on 4 vCPUs (AMD EPYC).", "Our DFT code, r²SCAN single point with band energies, 2 runs (8 atoms, 48 k-points): 8 s (bands at 8 k-points) and 9 s (bands at 70 k-points) on 4 vCPUs (AMD EPYC).", "Our DFT code, HSE06 single point with band energies (8 atoms, 105 k-points, bands at 1 k-point): 71 s on 16 vCPUs (AMD EPYC).", "Our DFT code, r²SCAN single point with band energies (8 atoms, 105 k-points, bands at 4 k-points): 8 s on 4 vCPUs (AMD EPYC).", "Our DFT code, r²SCAN DFPT Γ-point phonons, permittivity and Born charges with their ground state (8 atoms, 5×5×5 k-mesh, further k-points of its own for the field's response): 44 s on 16 vCPUs (AMD EPYC).", "pydefect, finite-size charge corrections, 19 runs: 2 to 3 s each on 4 vCPUs, summing to 45 s.", "Its runs, timed or not, include those on the perfect crystal, and any on an element, but not those behind its hull of competing phases."]}}